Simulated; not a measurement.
{"formula": "Ca3AlO", "space_group": "Pm-3m", "property": "plasma frequency and Fermi velocity", "method": {"name": "r²SCAN", "program": "The DFT code and BoltzTraP2 26.3.1", "known_error": "In our tests on 28 metals, its plasma frequencies missed the measured ones by 13% in the median and were mostly too high, most of all in the magnets Fe and FeSn, at 1.7 and 2.6 times the measured."}, "notes": ["BoltzTraP2 interpolated the bands from 182 irreducible k-points. The sums over the Fermi surface are at 300 K, without spin–orbit coupling. The plasma frequency is Drude's, unscreened. All electrons are taken to have one mean free path λ, which isn't calculated. Correlations that make electrons heavier are left out.", "These are the figures of the magnetic order that is given, and can change much with that order.", "The remaining notes are on the crystal's structure and ground state.", "r²SCAN can give a metal moments that are too large, or that the real one lacks, and can choose the wrong order."], "caution": "The crystal's structure or ground state is in some doubt; see the notes after the results.", "values": {"plasma_frequency_eV": 3.6, "rms_fermi_velocity_1e5_m_per_s": 4.58, "resistivity_times_mean_free_path_1e-16_ohm_m2": 19.4, "spin_polarisation_of_current_percent": -31}, "structure": {"cell": {"a": 4.822}, "sites": [["Ca", "3c", 0, 0.5, 0.5], ["Al", "1a", 0, 0, 0], ["O", "1b", 0.5, 0.5, 0.5]], "relaxed_in": "r²SCAN", "starting_structure": "a calculated one, made by putting other elements into a structure from the Materials Project or the Crystallography Open Database and relaxing it with the learned potential PET-OMat"}, "ground_state": {"method": "r²SCAN", "program": "dft", "energy_above_hull_meV_per_atom": 13, "magnetic_order": "ferromagnetic", "kind_of_order_is_decided_in_this_method": false}, "notes_on_the_results": {"notes": ["The mean plasma frequency is 2.12 eV for the majority spin and 2.91 eV for the minority spin, which add in squares. In these sums the two spins have 0.27 and 0.26 states per eV and atom, with root-mean-square velocities of 3.75 and 5.33 × 10⁵ m/s. With one relaxation time, the current's spin polarisation is 31%, in favour of the minority spin.", "The remaining notes are on the crystal's structure and ground state.", "The magnetic order is undecided, since a rougher run with opposed spins, which are slight within the atomic spheres, ended near or below parallel spins and wasn't followed up."]}, "run_times": {"this_property": ["r²SCAN single point with band energies, 2 runs (5 atoms, 864 k-points, spin-polarised): 17 s (bands at 40 k-points) and 23 s (bands at 85 k-points) on 4 vCPUs (AMD EPYC).", "r²SCAN single point with band energies, 3 runs (5 atoms, 864 k-points, spin-polarised): from 14 s (bands at 182 k-points) to 21 s (bands at 320 k-points) on 16 vCPUs (AMD EPYC), summing to 49 s.", "BoltzTraP2, band interpolation and Boltzmann transport, 3 runs (5 atoms, 6 bands): from 9 s (85 irreducible k-points) to 12 s (40 irreducible k-points) on 4 vCPUs (AMD EPYC), summing to 30 s.", "Together these used 18 vCPU-minutes."]}}